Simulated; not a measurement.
{"formula": "Cu2NiGeO4", "space_group": "P2/m", "property": "lattice thermal conductivity", "of": {"temperature_K": 600}, "method": {"name": "the phonons' Boltzmann equation with three-phonon, four-phonon and isotope scattering but none by spins, and wave-like tunnelling between branches, on forces from r²SCAN+U", "program": "The DFT code, phono3py 4.13 and FourPhonon 1.3, with our own scripts for the force constants", "known_error": "In our test of r²SCAN near 300 K on 44 crystals that are bonded in three dimensions, it lay typically 13% above single crystals' measured values and 50% above polycrystals', and one in ten was off by a factor of 2. None of those was a metal or a magnet, or held hydrogen."}, "notes": ["The conductivity is a mean over directions, for the perfect lattice as it is at 0 K, whether or not that survives to this temperature.", "The force constants were fitted to the forces in 86 randomly displaced supercells, with Born charges found by perturbation theory with PBEsol+U, on the crystal as relaxed in that, with a U of 6.2 eV on Ni.", "The forces are those of the antiferromagnetic state that was calculated, at 0 K. Heat that the spins carry is left out, and so is their scattering of phonons. That scattering would lower the lattice's part, above all where the spins are disordered. In our test at 300 K, MnF₂, MnO and MnTe, and NiO and Fe₂O₃ with a U, came out at 0.7 to 1.4 times their measured conductivities, but Cr₂O₃ at 3.4 times.", "The strongest bonds set the cubic forces' share, which says little of a loosely held atom.", "The carriers' medians are weighted by the heat that each mode carries, and that of the free path needn't be the product of the other two. These medians follow whichever modes still carry the heat, so more scattering can raise them.", "The carriers' speed along a direction is only its part that way, and the figures that name no direction are of the mean.", "Branches are counted from the lowest at each wavevector.", "The phonons' mesh has 1,377 wavevectors, and a listed mode's share of the heat is that of all its equivalent wavevectors together. The modes nearest Γ also stand for the longer waves that the mesh misses, so their shares, and those of the lowest frequencies, depend on the mesh. The four-phonon rates are sampled at random, so the lifetime and share of a mode that is scattered mostly that way can be far off.", "Tunnelling between branches is in the conductivity, and is left out of the shares of the heat and of the medians.", "The crystal is taken as perfectly ordered, and any mixing of its elements on one kind of site, as in a solid solution, would usually lower the conductivity, and greatly if their masses differ widely.", "An element's sites are numbered in the order in which the structure lists them.", "The heat capacity and the diffusivity too are the vibrations' alone.", "Wavevectors q are in the reciprocal axes of the conventional cell.", "The remaining notes are on the crystal's structure and ground state.", "r²SCAN binds monovalent Cu in oxides too weakly against divalent Cu and the metal, by about 0.1 eV for each Cu atom in our test against measurement. So it makes Cu₂O unstable against CuO and Cu, though the real one is stable.", "In our tests on oxides of divalent Mn or Ni, the gap in r²SCAN with a U was mostly too narrow, by up to 1.8 eV.", "r²SCAN+U can choose the wrong magnetic order, or give one to a crystal that really has none."], "caution": "Some of these results are doubtful; see the notes after them.", "structure": {"cell": {"a": 5.168, "b": 2.938, "c": 5.985, "beta": 108.31}, "sites": [["Cu", "1a", 0, 0, 0], ["Cu", "1e", 0.5, 0.5, 0], ["Ni", "1f", 0, 0.5, 0.5], ["Ge", "1g", 0.5, 0, 0.5], ["O", "2m", 0.1328, 0, 0.3251], ["O", "2n", 0.4137, 0.5, 0.6767]], "relaxed_in": "r²SCAN+U (U = 2.4 eV on Ni)", "starting_structure": "a guess, made by putting other elements into another crystal's structure, and relaxing or resizing it with learned potentials"}, "values": {"conductivity_W_per_m_K": 11, "conductivity_by_axis_W_per_m_K": {"a": 7.7, "b": 8.3, "c": 16}, "principal_conductivities_W_per_m_K": [7.7, 8.3, 17], "isotopically_pure_conductivity_W_per_m_K": 11, "conductivity_in_100_nm_grains_W_per_m_K": 6.6, "conductivity_by_axis_within_one_100_nm_grain_W_per_m_K": {"a": 5.2, "b": 5.6, "c": 8.8}, "frequency_below_which_heat_is_carried_in_100_nm_grains_cm-1": {"50%": 137, "90%": 305}, "percent_of_heat_by_the_lowest_three_branches_in_100_nm_grains": 35, "lattice_thermal_diffusivity_mm2_per_s": 3.1, "isochoric_heat_capacity_MJ_per_m3_K": 3.55, "heat_carriers": {"median_free_path_nm": 43, "median_speed_km_per_s": 3.7, "median_lifetime_ps": 13, "percent_of_heat_capacity_that_carries_half_the_heat": 0.58}, "heat_carriers_along_the_best_direction": {"median_speed_km_per_s": 4.2, "median_lifetime_ps": 20, "percent_of_heat_capacity_that_carries_half_the_heat": 0.18}, "heat_carriers_along_the_worst_direction": {"median_speed_km_per_s": 2.4, "median_lifetime_ps": 9.0, "percent_of_heat_capacity_that_carries_half_the_heat": 0.48}, "frequency_below_which_heat_is_carried_cm-1": {"50%": 59, "90%": 238}, "percent_of_heat_by_frequency_cm-1": {"0 to 50": 42, "50 to 100": 16, "100 to 150": 15, "150 to 200": 12, "200 to 250": 5, "250 to 300": 3, "300 to 350": 2, "over 350": 4}, "percent_of_heat_by_branch": {"1": 34, "2": 19, "3": 5, "4": 1, "5": 11, "6": 7, "7 to 24": 22}, "modes_that_carry_the_most_heat": [{"branch": 1, "at": "q = (1/9, 0, 0)", "equivalent_wavevectors": 2, "frequency_cm-1": 24, "speed_km_per_s": 5.7, "lifetime_ps": 160, "percent_of_heat": 6.7}, {"branch": 1, "at": "q = (1/9, 1/17, 0)", "equivalent_wavevectors": 4, "frequency_cm-1": 29, "speed_km_per_s": 5.2, "lifetime_ps": 100, "percent_of_heat": 5.9}, {"branch": 2, "at": "q = (1/9, 1/17, −1/9)", "equivalent_wavevectors": 4, "frequency_cm-1": 39, "speed_km_per_s": 5.4, "lifetime_ps": 51, "percent_of_heat": 3.0}, {"branch": 1, "at": "q = (0, 0, 1/9)", "equivalent_wavevectors": 2, "frequency_cm-1": 14, "speed_km_per_s": 2.2, "lifetime_ps": 360, "percent_of_heat": 2.0}, {"branch": 1, "at": "q = (0, 1/17, 0)", "equivalent_wavevectors": 2, "frequency_cm-1": 15, "speed_km_per_s": 2.3, "lifetime_ps": 310, "percent_of_heat": 1.9}, {"branch": 2, "at": "q = (0, 1/17, 1/9)", "equivalent_wavevectors": 4, "frequency_cm-1": 39, "speed_km_per_s": 4.3, "lifetime_ps": 52, "percent_of_heat": 1.9}, {"branch": 2, "at": "q = (1/9, 0, −1/9)", "equivalent_wavevectors": 2, "frequency_cm-1": 35, "speed_km_per_s": 4.6, "lifetime_ps": 63, "percent_of_heat": 1.7}, {"branch": 2, "at": "q = (0, 0, 1/9)", "equivalent_wavevectors": 2, "frequency_cm-1": 16, "speed_km_per_s": 2.4, "lifetime_ps": 230, "percent_of_heat": 1.4}], "heat_capacity_weighted_anharmonic_linewidth_percent_of_frequency": 3.7, "that_linewidth_without_four_phonon_scattering_percent": 1.9, "cubic_forces_at_classical_thermal_displacements_percent_of_harmonic": 22, "four_phonon_percent_of_heat_carrying_phonons_scattering": 20, "tunnelling_percent_of_conductivity": 3}, "ground_state": {"method": "r²SCAN+U", "program": "dft", "energy_above_hull_meV_per_atom": 6, "magnetic_order": "antiferromagnetic"}, "notes_on_the_results": {"notes": ["The direction of the lowest principal value lies 1° from a.", "The conductivity would be 53% higher without four-phonon scattering, and unchanged in the relaxation-time approximation. The rise without four-phonon scattering is more than those collisions' share suggests, partly since it rests on modes with little other scattering, which are sampled coarsely.", "Our own correction for the longest sound waves, which phono3py's mesh samples poorly, gives 13% of the conductivity.", "The grains' walls are taken to scatter every phonon. The conductivity in grains includes 0.35 W/(m K) of tunnelling, which was calculated again with the walls' scattering added to the modes' widths. The values by axis within one grain include tunnelling.", "Tunnelling isn't calculated again for the mean values without four-phonon scattering and with one isotope of each element, but is held at 0.35 W/(m K).", "By the fitted force constants, the lowest optical mode at Γ is 77 cm⁻¹, moving the atoms mostly along a, with 95% of its kinetic energy on Cu (61% on Cu2 and 34% on Cu1); and the lowest mode of the waves that double the cell, at q = (0, 0, 1/2), is 55 cm⁻¹, moving the atoms mostly along b, with 40% of its kinetic energy on Ge, 31% on Ni and 29% on O (15% on O1 and 14% on O2). A mode can be low because its atoms are heavy, so these shares needn't show which atom is held most loosely.", "A separate calculation of its harmonic spectrum, by frozen waves, found no imaginary mode at its own wavevectors."]}, "run_times": {"this_property": ["Drawing of randomly displaced supercells: 2 s on 4 vCPUs (AMD EPYC).", "r²SCAN+U single point, 90 runs (spin-polarised): from 13 s (48 atoms, 12 k-points) to 2.0 min (80 atoms, 12 k-points) on 16 vCPUs, summing to 61 min.", "PBEsol+U single point (16 atoms, 60 k-points, spin-polarised): 21 s on 4 vCPUs (Intel Xeon).", "PBEsol+U single point, 2 runs (16 atoms, spin-polarised): 12 s (216 k-points) and 23 s (240 k-points) on 16 vCPUs.", "PBEsol+U relaxation (16 atoms, 100 k-points, spin-polarised, 5 steps): 13 s on 16 vCPUs (AMD EPYC).", "PBEsol+U single point with band energies, 2 runs (16 atoms, 216 k-points, spin-polarised): 18 s (bands at 21 k-points) and 19 s (bands at 217 k-points) on 16 vCPUs (AMD EPYC).", "PBEsol+U DFPT permittivity and Born charges with their ground state (16 atoms, 140 k-points, further k-points of its own for the field's response, spin-polarised): 65 s on 16 vCPUs (AMD EPYC).", "phono3py and FourPhonon, phonon Boltzmann transport with three-phonon scattering and randomly sampled four-phonon processes, after a fit of force constants to given forces (8 atoms, 1,377 three-phonon q-points): 5.2 min on 16 vCPUs (Intel Xeon).", "Together these used 18 vCPU-hours."]}}